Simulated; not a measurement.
{"formula": "Mg2Ir2PdZn5", "space_group": "P4/mbm", "property": "Mössbauer parameters", "of": {"nucleus": "193Ir"}, "method": {"name": "r²SCAN", "program": "dft", "known_error": "These runs use's own PAW data, which differ from the ground state's."}, "notes": ["Spin–orbit coupling is left out, which can move the gradients at and beside Ir. In our tests it moved some heavy elements' by next to nothing, and Bi's in Bi₂Se₃ by over half."], "structure": {"cell": {"a": 8.951, "c": 3.906}, "sites": [["Mg", "4g", 0.1698, 0.6698, 0], ["Ir", "4g", 0.3739, 0.8739, 0], ["Pd", "2a", 0, 0, 0], ["Zn", "2c", 0, 0.5, 0.5], ["Zn", "8j", 0.0712, 0.1971, 0.5]], "relaxed_in": "r²SCAN", "starting_structure": "a calculated one from the Alexandria database"}, "values": {"sites": {"Ir": {"isomer_shift_mm_per_s": 0.01, "quadrupole_splitting_mm_per_s": -1.49, "Vzz_1e21_V_per_m2": -9.37, "asymmetry": 0.43, "Vzz_axis": "at right angles to c (towards a neighbouring Mg)"}}}, "ground_state": {"method": "r²SCAN", "program": "dft", "energy_above_hull_meV_per_atom": 85, "magnetic_order": "none"}, "notes_on_the_results": {"notes": ["The parameters are for atoms at rest. Velocities are for the γ ray of 73 keV. The splitting has the sign of eQVzz, for the ground level's tabulated quadrupole moment Q of +751 mb (Stone, IAEA, INDC(NDS)-0833, 2021).", "By Löwdin's projections in the DFT code, Ir's d orbitals hold 8.75 electrons, and dxy + dx²−y² − (dxz + dyz)/2 − dz² is −0.02, with z along the axis of Vzz. These counts move charge from anions to cations, so they compare only between sites with like neighbours, and to about 0.03 electron. A positive imbalance makes Vzz more positive, but uneven p orbitals, which aren't counted, often outweigh it.", "The isomer shift is against Ir metal, from the density at the nucleus by a straight line that is fitted to the measured shifts of 7 sites. So few sites make the known error itself unsure, and five of them are complex ions, which we calculated in salts of our own choice."]}, "run_times": {"this_property": ["r²SCAN single point with electric field gradients (20 atoms, 550 k-points): 2.4 min on 4 vCPUs (Intel Xeon).", "r²SCAN single point with electric field gradients on a coarser k-mesh as a check (20 atoms, 288 k-points): 37 s on 4 vCPUs (Intel Xeon).", "r²SCAN single point (20 atoms, 288 k-points): 34 s on 16 vCPUs (Intel Xeon).", "Together these used 21 vCPU-minutes."]}}